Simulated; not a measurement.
{"formula": "YScSe2", "space_group": "R-3m", "property": "plasma frequency and Fermi velocity", "method": {"name": "r²SCAN", "program": "The DFT code and BoltzTraP2 26.3.1", "known_error": "In our tests on 28 metals, its plasma frequencies missed the measured ones by 13% in the median and were mostly too high, most of all in the magnets Fe and FeSn, at 1.7 and 2.6 times the measured."}, "notes": ["BoltzTraP2 interpolated the bands from 1794 irreducible k-points. The sums over the Fermi surface are at 300 K, without spin–orbit coupling. The plasma frequency is Drude's, unscreened. All electrons are taken to have one mean free path λ, which isn't calculated. Correlations that make electrons heavier are left out."], "caution": "The crystal's structure or ground state is in some doubt; see the notes after the results.", "structure": {"cell": {"a": 3.968, "c": 19.459}, "sites": [["Y", "3a", 0, 0, 0], ["Sc", "3b", 0, 0, 0.5], ["Se", "6c", 0, 0, 0.2448]], "relaxed_in": "r²SCAN", "starting_structure": "a calculated one from the Alexandria database"}, "values": {"plasma_frequency_eV": 5.72, "rms_fermi_velocity_1e5_m_per_s": 7.06, "resistivity_times_mean_free_path_1e-16_ohm_m2": 11.1, "lowest_plasma_frequency_eV": 5.69, "highest_plasma_frequency_eV": 5.78, "resistivity_times_mean_free_path_along_best_axis_1e-16_ohm_m2": 11.0, "resistivity_times_mean_free_path_along_worst_axis_1e-16_ohm_m2": 11.2}, "ground_state": {"method": "r²SCAN", "program": "dft", "energy_above_hull_meV_per_atom": 26, "magnetic_order": "none"}, "notes_on_the_results": {"notes": ["The plasma frequency is 5.69 eV in the ab plane and 5.78 along c, with a root mean square of 5.72. On their own k-mesh, these sums have 0.56 states per eV and atom at the Fermi level.", "The resistivity times λ is 11.2 × 10⁻¹⁶ Ω m² in the ab plane and 11.0 along c, with a harmonic mean of 11.1.", "The remaining notes are on the crystal's structure and ground state.", "Another structure of this formula, one from Alexandria in space group R3m, lies 13 meV per atom below the crystal."]}, "run_times": {"this_property": ["r²SCAN single point with band energies, 5 runs (4 atoms, 500 k-points): from 8 s (bands at 98 k-points) to 20 s (bands at 266 k-points) on 4 vCPUs (Intel Xeon), summing to 66 s.", "r²SCAN single point with band energies, 2 runs (4 atoms, 500 k-points): 17 s (bands at 1,794 k-points) and 19 s (bands at 663 k-points) on 16 vCPUs (Intel Xeon).", "BoltzTraP2, band interpolation and Boltzmann transport, 4 runs (4 atoms, 5 bands): from 11 s (98 irreducible k-points) to 26 s (1,794 irreducible k-points) on 4 vCPUs (AMD EPYC), summing to 60 s.", "Together these used 18 vCPU-minutes."]}}